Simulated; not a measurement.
{"formula": "C12H13CdNO6S2", "space_group": "P2_1", "property": "Bader charges", "method": {"name": "r²SCAN+rVV10, with Bader's analysis of the density", "program": "our DFT code", "known_error": "In our tests on over 100 crystals, our DFT code's and VASP's mean charges of an element differed by 0.01 e in the median, and by about 0.3 e at most, in perchlorates, where our DFT code's match a calculation with all the electrons."}, "notes": ["Sites are numbered by element in the order of the structure's list, and are given only where an element's atoms differ by 0.05 e or more.", "A Bader charge is not an oxidation state: in a salt it's usually smaller, and in an alloy it also counts how the atoms share the space.", "Our own script averages the atoms' charges, and gives any maximum of the density on a bond between two like atoms of a non-metal or metalloid to those atoms.", "The remaining notes are on the crystal's structure and ground state.", "The gap in r²SCAN+rVV10 is typically 20 to 30% too narrow, by our tests."], "structure": {"cell": {"a": 8.479, "b": 5.992, "c": 14.307, "beta": 95.03}, "sites": [["N", "2a", 0.1631, 0.006, 0.1842], ["H", "2a", 0.0254, 0.047, 0.9101], ["H", "2a", 0.0277, 0.3222, 0.9548], ["H", "2a", 0.1039, 0.1814, 0.612], ["H", "2a", 0.1245, 0.2795, 0.4988], ["H", "2a", 0.1443, 0.6775, 0.232], ["H", "2a", 0.1653, 0.9035, 0.7774], ["H", "2a", 0.1998, 0.0136, 0.531], ["H", "2a", 0.2333, 0.5867, 0.6383], ["H", "2a", 0.2383, 0.084, 0.1431], ["H", "2a", 0.264, 0.6826, 0.3927], ["H", "2a", 0.3408, 0.0361, 0.7492], ["H", "2a", 0.4811, 0.0128, 0.5489], ["H", "2a", 0.4904, 0.7562, 0.6995], ["Cd", "2a", 0.408, 0.3987, 0.9508], ["C", "2a", 0.0154, 0.2224, 0.8908], ["C", "2a", 0.1425, 0.767, 0.1653], ["C", "2a", 0.1843, 0.183, 0.5563], ["C", "2a", 0.2598, 0.0175, 0.804], ["C", "2a", 0.2824, 0.6714, 0.1167], ["C", "2a", 0.3394, 0.2872, 0.5903], ["C", "2a", 0.3438, 0.499, 0.6319], ["C", "2a", 0.3524, 0.9144, 0.8891], ["C", "2a", 0.3731, 0.9792, 0.3427], ["C", "2a", 0.3738, 0.7704, 0.3853], ["C", "2a", 0.4823, 0.1758, 0.5819], ["C", "2a", 0.4863, 0.5945, 0.6659], ["O", "2a", 0.0682, 1.0012, 0.3432], ["O", "2a", 0.2114, 0.3319, 0.2862], ["O", "2a", 0.2499, 0.5219, 0.0558], ["O", "2a", 0.357, 0.0124, 0.9682], ["O", "2a", 0.423, 0.736, 0.8757], ["O", "2a", 0.4164, 0.748, 0.1424], ["S", "2a", 0.1787, 0.2912, 0.821], ["S", "2a", 0.1934, 0.0936, 0.2938]], "relaxed_in": "r²SCAN+rVV10", "starting_structure": "a measured one from the Crystallography Open Database"}, "values": {"mean_charges_e": {"N": -1.34, "H": 0.1, "Cd": 1.36, "C": 0.28, "O": -1.31, "S": 1.59}, "charges_of_unlike_sites_e": {"H1": 0.08, "H2": 0.07, "H3": 0.05, "H4": 0.05, "H5": 0.11, "H6": 0.1, "H7": 0.03, "H8": 0.07, "H9": 0.45, "H10": 0.09, "H11": 0.11, "H12": 0.07, "H13": 0.08, "C1": -0.08, "C2": 0.36, "C3": -0.02, "C4": -0.13, "C5": 1.76, "C6": -0.02, "C7": -0.03, "C8": 1.74, "C9": -0.21, "C10": -0.02, "C11": -0.04, "C12": -0.01, "O1": -1.39, "O2": -1.39, "O3": -1.26, "O4": -1.26, "O5": -1.27, "O6": -1.27, "S1": 0.03, "S2": 3.15}, "mean_basin_volumes_Å3": {"N": 14.3, "H": 6.4, "Cd": 14.5, "C": 9.1, "O": 16.8, "S": 13.9}}, "ground_state": {"method": "r²SCAN+rVV10", "program": "our DFT code", "energy_above_hull_meV_per_atom": 220, "magnetic_order": "none"}, "notes_on_the_results": {"notes": ["The basins leave out 3% of the cell, where the density is under 0.001 electrons per bohr³.", "The remaining notes are on the crystal's structure and ground state.", "Its volume ends 5% smaller than in the measured structure from which it began. The calculation leaves out thermal and zero-point expansion."]}, "run_times": {"this_property": ["Our DFT code, r²SCAN+rVV10 single point with Bader charges (70 atoms, 60 k-points): 58 s on 16 vCPUs (AMD EPYC)."]}}